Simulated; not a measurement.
{"formula": "SrZrAs2", "space_group": "R-3m", "property": "surface energy and work function", "of": {"face": "(1 0 -1 1)", "terminations": ["Sr, with As at 0.82 Å beneath it as cut", "As, with Zr at 0.90 Å beneath it as cut"]}, "method": {"name": "r²SCAN+rVV10 on a slab", "program": "dft", "known_error": "In our r²SCAN tests, work functions were 0.2 eV too low on average and up to 0.7 (37 faces of 16 crystals), and five elements' mean surface energies within 21% of measurement; compounds' are untested."}, "notes": ["The surface stress is rough: in our test on one face of a metal, it went from 0.8 to 1.9 N/m with the mesh and the thickness.", "The cut breaks 10.4 Sr–As (3.08 Å) and 7.0 Zr–As (2.77 Å) bonds per nm², for the two new faces together.", "The slab's two sides differ, so its energy and stress are their means, and any pair of numbers is in the order of the terminations.", "The slab is bare and stoichiometric. A learned potential (PET-OMat) chose its cut and starting positions, from which r²SCAN+rVV10 relaxed it, with its middle held. A reconstruction may have been missed, and no other thickness was tried."], "caution": "Some of these results are doubtful; see the notes after them.", "values": {"mean_surface_energy_J_per_m2": 1.23, "work_function_eV": [2.23, 5.22], "mean_tensile_surface_stress_averaged_over_directions_N_per_m": 0.0, "outer_atoms_move_out_from_slab_middle_A": [{"Sr": 0.03}, {"As": {"least": 0.02, "greatest": 0.14}}]}, "structure": {"cell": {"a": 4.025, "c": 21.128}, "sites": [["Sr", "3a", 0, 0, 0], ["Zr", "3b", 0, 0, 0.5], ["As", "6c", 0, 0, 0.2379]], "relaxed_in": "r²SCAN+rVV10", "starting_structure": "a calculated one from the Alexandria database", "slab": {"atoms": 40, "thickness_A": 17.2, "surface_cell": {"a": 7.42, "b": 8.05, "gamma": 74.3}}}, "ground_state": {"method": "r²SCAN+rVV10", "program": "dft", "energy_above_hull_meV_per_atom": 0, "magnetic_order": "none"}, "notes_on_the_results": {"notes": ["Those differ slightly, which adds to the error of any difference between the runs, and can by itself fail a check.", "Relaxing forms new As–As bonds of 2.50 Å, and doubles the face's cell.", "It moves As atoms by up to 1.6 Å, so the values are of a face that has rearranged, and may no longer end as it was cut.", "Another cut of this face gives 1.11 J/m²."]}, "run_times": {"this_property": ["The learned potential PET-OMat, first guess at the structure, which DFT may not use (4 atoms): 8 s on 4 vCPUs (AMD EPYC).", "The learned potential PET-OMat, screening and relaxations of candidate slabs, 3 runs (at most 112 atoms): from 19 s (1 face) to 2.4 min (13 faces) on 16 vCPUs, summing to 3.6 min.", "r²SCAN+rVV10 relaxation in a fixed cell, 4 runs (cell with vacuum): from 15 s (20 atoms, 45 k-points, 4 steps) to 3.1 min (40 atoms, 25 k-points, 6 steps) on 16 vCPUs, summing to 4.8 min.", "r²SCAN+rVV10 single point, 5 runs: from 22 s (8 atoms, 1,120 k-points) to 2.2 min (40 atoms, 56 k-points, cell with vacuum) on 16 vCPUs (AMD EPYC), summing to 4.8 min.", "r²SCAN+rVV10 single point (4 atoms, 2,254 k-points): 57 s on 4 vCPUs (Intel Xeon).", "r²SCAN+rVV10 single point (16 atoms, 112 k-points, cell with vacuum): 45 s on 16 vCPUs (AMD EPYC).", "Together these used 3.8 vCPU-hours.", "These runs were for 4 cuts of its faces together."]}}